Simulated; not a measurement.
{"formula": "BaScCr2O8", "space_group": "P-3m1", "property": "optical response and colour of a metal", "method": {"name": "r²SCAN+U (U = 1 eV on Cr)", "program": "dft", "known_error": "In our tests on 21 metals, its reflectance near 633 nm missed the measured one by 4 percentage points in the median, but by 19 to 28 in copper, TiN and AuAl₂, and in an earlier test by 38 in VN."}, "notes": ["The spectrum is that of independent particles, without local fields or spin–orbit coupling. The free electrons' damping isn't calculated, but taken as 0.1 eV. The transitions between bands are smeared by 0.1 eV, and their lifetimes, which would smooth peaks and dips, are left out.", "A reflectance is a flat surface's at normal incidence, and the colour is that of its mirror reflection in daylight. They and ε are means over polarisations. The film is free-standing and has that mean ε, and the sunlight is AM1.5G. The sphere is far smaller than the wavelength, and a value for a range is a mean over photon energy.", "These are the figures of the magnetic order that is given, and can change much with that order. The plasma energy and colour can be far off if the moments are false. Its magnetic order, with its orbitals, has less symmetry than the structure, and so adds to any difference between polarisations. Domains, or warmth, would average that part out.", "The lowest plasmon is taken as the first energy at which ε₁ rises through zero with an ε₂ under 2, or under 5 if that zero is sharp. The strongest peak of energy loss can lie far higher.", "The remaining notes are on the crystal's structure and ground state.", "r²SCAN+U can choose the wrong magnetic order, or give one to a crystal that really has none."], "caution": "The crystal's structure or ground state is in some doubt; see the notes after the results.", "structure": {"cell": {"a": 5.515, "c": 7.306}, "sites": [["Ba", "1a", 0, 0, 0], ["Sc", "1b", 0, 0, 0.5], ["Cr", "2d", "1/3", "2/3", 0.2452], ["O", "2d", "1/3", "2/3", 0.0222], ["O", "6i", 0.1674, 0.8326, 0.3179]], "relaxed_in": "r²SCAN+U (U = 1 eV on Cr)", "starting_structure": "a calculated one from the Alexandria database"}, "values": {"unscreened_plasma_energy_of_free_electrons_eV": 0.82, "polarisation_of_plasmon_and_onset": "across c", "lowest_plasmon_eV": 0.81, "interband_onset_eV": null, "width_of_clear_window_above_plasmon_eV": 1.93, "reflectance_percent": {"450 nm": 18, "550 nm": 14, "633 nm": 13, "650 nm": 13}, "permittivity_at_633_nm": {"ε1": 4.6, "ε2": 0.1}, "interband_ε2": {"0.5 eV": 8.1, "0.75 eV": 0.61, "1 eV": 0.0, "1.25 eV": 0.0, "1.5 eV": 0.03, "2 eV": 0.15, "3 eV": 1.8, "5 eV": 4.3}, "colour_CIELAB": {"L*": 44, "a*": 2, "b*": -8, "C*": 8}, "sunlight_absorbed_by_an_opaque_piece_percent": 85, "daylight_through_a_10_nm_film_percent": 93, "width_of_hyperbolic_range_eV": null, "absorption_of_a_small_sphere_in_water_um2_per_um3": {"400 to 700 nm": 2.1, "700 to 1350 nm": 0.2}, "mean_interband_ε2_from_800_to_2500_nm": 0.88}, "ground_state": {"method": "r²SCAN+U", "program": "dft", "energy_above_hull_meV_per_atom": 70, "magnetic_order": "ferromagnetic", "kind_of_order_is_decided_in_this_method": false}, "notes_on_the_results": {"notes": ["The free electrons' plasma energy is 0.82 eV (1.0 across c and 0.3 along c). The plasmon is given for light polarised across c, where the crystal conducts best. With the transitions between bands, the lowest plasmon lies at 0.81 eV, where that polarisation's ε₁ rises through zero and ε₂, with the free electrons' part, is 0.36. By axis, the lowest plasmons are: 0.81 eV across c and 0.72 eV along c.", "Up to 8 eV, the mean ε₂ of the transitions between bands has a local peak of 4.8 at 5.3 eV. For light polarised across c, the ε₂ of the transitions between bands is already over 1 at 0.3 eV, the lowest energy that is looked at, so no onset is given. But it falls under 1 higher up. Counting only energies below 5 eV, it stays there longest from 0.73 eV, and that stretch ends at 2.74 eV. It stays under 1 from the plasmon up to 2.74 eV, which is a clear window of 1.93 eV.", "Between 0.5 and 5 eV, a small sphere of it in water absorbs with its most prominent peak at 0.66 eV, where its cross-section for each volume is 21 μm² per μm³ and ε is −2.5 + 2.3i for the polarisation that absorbs most. By 5 eV that cross-section has risen further, to 28. The sphere's plasmon needs ε₁ near −3.5 and a small ε₂.", "From 0.3 eV, the lowest energy that is looked at, to 0.50 eV, ε₁ is negative for one polarisation and positive for another, and that is the widest of several such stretches. But to count as hyperbolic it has to be larger in size than ε₂ in both, and no such range is 0.05 eV wide. Within that stretch it comes nearest at 0.30 eV, where ε is −6.4 + 12i across c and 7.7 + 5.8i along c.", "The order of its spins splits polarisations that the structure makes alike, so its contrast between polarisations and any hyperbolic range may owe something to that order, and aren't given as values.", "The remaining notes are on the crystal's structure and ground state.", "The magnetic order is undecided, since the lowest states are too close to rank with confidence.", "In its magnetic order, a distortion shifts atoms by up to 0.04 Å, which is averaged out in the structure that is given.", "The ground state's Fermi level lies about 0.3 eV above a gap of about 2.1 eV, with 1 electron between them for every 12 atoms.", "The crystal comes out as a metal with its U, which suits insulators: a U favours moments, and an order of charges or orbitals that would open a gap can be missed."]}, "run_times": {"this_property": ["r²SCAN+U single point with independent-particle optics (12 atoms, 486 k-points, 128 bands, k·p interpolation between the k-points, spin-polarised): 1.9 min on 16 vCPUs (AMD EPYC)."]}}